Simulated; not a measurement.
{"formula": "CrSn2O5", "space_group": "P-1", "property": "altermagnetism and spin splitting", "method": {"name": "r²SCAN+U (U = 1 eV on Cr)", "program": "dft", "known_error": "Its classing of a given order agreed with a second analysis for all 137 antiferromagnets in our tests, so it is as sure as the calculated order and structure."}, "notes": ["In the calculated order, spins are opposed in all of the Cr1–Cr2 pairs at 3.72 Å. An element's sites are numbered as they come in the structure. The real crystal's pattern can be another.", "The values leave out spin–orbit coupling.", "The remaining notes are on the crystal's structure and ground state.", "r²SCAN+U can choose the wrong magnetic order, or give one to a crystal that really has none.", "With a U, an order of the d orbitals can distort a crystal far more than it really does."], "caution": "Some of these results are doubtful; see the notes after them.", "values": {"is_altermagnet": false, "largest_spin_moment_within_a_sphere_μB": 3.12, "best_other_order_less_best_altermagnet_meV_per_magnetic_atom": -2.0}, "structure": {"cell": {"a": 5.45, "b": 5.788, "c": 7.447, "alpha": 107.42, "beta": 94.76, "gamma": 114.88}, "sites": [["Cr", "1a", 0, 0, 0], ["Cr", "1b", 0, 0, 0.5], ["Sn", "2i", 0.3609, 0.7314, 0.2777], ["Sn", "2i", 0.3641, 0.7373, 0.783], ["O", "2i", 0.0196, 0.3668, 0.1611], ["O", "2i", 0.2334, 0.0085, 0.2327], ["O", "2i", 0.2657, 0.8409, 0.5479], ["O", "2i", 0.3426, 0.3728, 0.6472], ["O", "2i", 0.4322, 0.1725, 0.9373]], "relaxed_in": "r²SCAN+U (U = 1 eV on Cr)", "starting_structure": "a calculated one from the Open Quantum Materials Database"}, "ground_state": {"method": "r²SCAN+U", "program": "dft", "energy_above_hull_meV_per_atom": 206, "magnetic_order": "antiferromagnetic"}, "notes_on_the_results": {"notes": ["It isn't an altermagnet, since a translation takes one spin's atoms to the other's, which makes the two spins' bands the same at every k-point. Of the orders that were searched, the best altermagnet lies within 4 meV per Cr of it, which is too close to rank. That compares the best order of each sort on the structure and k-points of the search's rougher runs, and so leaves out what each gains by relaxing.", "The remaining notes are on the crystal's structure and ground state.", "The crystal's relaxation began in space group C2/c with 16 atoms in the primitive cell, and didn't keep that symmetry.", "The ground state's Fermi level lies about 1.0 eV above a gap of about 0.4 eV, with 4 electrons between them for every 32 atoms.", "The crystal comes out as a metal with its U, which suits insulators: a U favours moments, and an order of charges or orbitals that would open a gap can be missed."]}}